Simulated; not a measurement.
{"defect": "interstitial O", "place": "2.7 Å into the amorphous Al₂O₃ from interface 1, monolayer WSe₂ under amorphous Al₂O₃", "stack": "amorphous Al₂O₃ on monolayer WSe₂", "series": ["interstitial O in a stack of amorphous Al₂O₃ on monolayer WSe₂, by its depth at interface 1, monolayer WSe₂ under amorphous Al₂O₃"], "model": "The clean cell has 220 atoms and is 13.2 × 11.4 Å in the plane. It repeats 6 Å of monolayer WSe₂ and 13 Å of amorphous Al₂O₃, with no vacuum. The periodic stack alternates unstrained monolayer WSe₂ with amorphous Al₂O₃, whose outermost O atoms are 11 Å apart, across van der Waals gaps. The oxide's faces have 2.7 H atoms per nm², in six hydroxyl groups and one water molecule that is bound to Al. The oxide was melted and quenched alone, between flat walls, on the learned potential NEP89, and then annealed on the learned potential PET-MAD, while a restraint kept the film from polarising along the normal. This one was chosen from 8 that r²SCAN+rVV10 relaxed, by their energies, gaps, built-in fields and odd coordinations. r²SCAN+rVV10 aged it by keeping whichever of 126 local disturbances lowered it, and relaxed its atoms and its period. It is one model of many possible local structures.", "method": "Plane-wave PAW DFT in our DFT code, with waves that fade out about a cutoff of 510 eV and end at 561, the one k-point (¼, ¼, ¼) and 0.01 eV of Gaussian smearing. The meta-GGA r²SCAN and the screened hybrid HSE06 each relaxed all the atoms, at a fixed lattice. In this stack r²SCAN has rVV10 and HSE06 has D3(BJ), and the others have no dispersion. In the model that corrects for periodic images, the sheet has its bulk crystal's permittivities over one layer's spacing, and a further 0.6 Å of vacuum, with smoothed edges, parts it from the insulator on each side. That width was fitted to the far atoms' potentials in 58 charged states of such stacks with glasses, and in five with h-BN. The learned potential PET-MAD, which knows no charge, relaxed 76 starts near this site and proposed 31 forms. Rough neutral single points, and then the relaxed states' orbitals, suggested which charges could be stable with the Fermi level between about -1.6 and 3.1 eV on HSE06's scale below. No charge past ±4 was tried, nor past ±2 in a cell that differs from the clean one only by an O atom or an added H. r²SCAN relaxed the likeliest forms, and some that were built by rule, with the charge 0, −1 or −2. In each charge that it held, it also relaxed any new form among the lowest two that another learned potential found from those forms and 32 or more distortions. That search had two rounds, whose starts and forms are counted together, repeats included. The second had more and other distortions, and handed up to twice as many forms to r²SCAN. HSE06 relaxed the lowest of them and further starts, with the charge 0, −1 or −2. Each charge's lowest state was then solved again, in every functional, with a free spin and a search for lower electronic states. A charge counts only if it stays at the defect. Its periodic images are removed by this study's own solution of Komsa and Pasquarello's model, with a Gaussian charge and a fitted dipole between layers of calculated permittivity, lined up at the far atoms. As a check, HSE06 relaxed each state again in a cell of twice the area, without that search. A layer's band edges are calculated apart, in the same functional on a k-mesh, and lined up by the potential at its inner atoms. They are the bulk material's, and lack a thin layer's confinement, though a monolayer's are those of the lone sheet. A crystal's have r²SCAN's shift from spin–orbit coupling, which nothing else has, and a glass's lie in the tails of its bands. No energy has vibrations or temperature.", "known_errors": "Against 10 measured levels of dangling bonds at Si and SiC under SiO₂, HSE06 was 0.58 eV off on average (28% of the gap). That failed our check, as it did no better between like cases than predicting no change. On Si its +1/0 levels were on average 0.31 eV too low (28%), and its 0/−1 levels 0.13 eV too high (12%). On SiC those of a C adatom over a second-layer C, which may not be the measured centre, were 2.01 eV too high (62%). Against 46 measured levels of main-group defects in bulk crystals, placed in the middle of such stacks' channels, HSE06 gave a value for 43, and was 0.13 eV off on average (7% of the gap). That missed our marks, but beat predicting no change between like cases. Against 24 measured levels of transition metals placed likewise, HSE06 was 0.18 eV off on average (13% of the gap). That passed our check. Against 9 measured levels in insulators, which are less surely assigned, HSE06 gave a value for 7, and was 0.54 eV off on average (8% of the insulator's calculated gap), mostly too low. That missed our marks, but beat predicting no change between like cases. Against 36 measured valence offsets at insulators, HSE06 was 0.73 eV off on average (36% of their size), mostly too low. That missed our marks, but beat predicting no change between like cases. HSE06's isotropic hyperfine couplings were a median of 22% from 9 measured ones. That missed our marks, but beat predicting no change between like cases. A 4×4 k-mesh moved r²SCAN's formation energies of seven defects by up to 0.03 eV (about 1%) in a stack on Si that is 12 Å wide, and a Si vacancy's by 0.18 eV (about 5%) in one of 11 Å. The search for forms had one round unless the method says two, and it can miss a lower one, above all in a glass. After one round, a harder search put some charge over 0.1 eV lower in r²SCAN in 18 of 70 random defects, by 0.55 eV on average (19% of those formation energies) and up to 1.3. After two, a third round did so in 8 of 50 others, by 0.47 eV on average (23% of those formation energies) and up to 1.0. A state with fewer than two unpaired electrons had our DFT code's light search for lower electronic states, and its standard one lowered none of 180 such states. In 139 defects, VASP's r²SCAN levels on the same structures differed by 0.02 eV on average (0.8% of the first layer's HSE06 gap).", "notes": ["The defect may have further levels in its own layer's wider gap, since a charge whose orbital lies in the bands of monolayer WSe₂ can't be kept on it here.", "At a level outside the gap of monolayer WSe₂, one of the two charges would in time give its carrier to those bands. It stays at the defect here, since this thin cell's gap is wider or its own atoms hold it."], "conventions": "Edges, levels and orbitals count from each functional's own valence edge of monolayer WSe₂, where that layer comes nearest to the defect. A formation energy has the Fermi level there, and exchanges atoms with O₂ molecules. Atoms keep their numbers in the clean stack. The near atoms' places count from the defect's centre, with z across the layers. Each is at its periodic image nearest that, so a bond may cross the cell's edge. An IAO charge is an atom's charge in our DFT code's intrinsic atomic orbitals. A distortion leaves out any shift of the whole sheet against the film.", "band_edges_eV": {"HSE06": {"monolayer WSe₂": {"valence": 0.0, "conduction": 1.75}, "amorphous Al₂O₃": {"valence": -2.37, "conduction": 3.07}}, "HISS": {"monolayer WSe₂": {"valence": 0.0, "conduction": 1.82}, "amorphous Al₂O₃": {"valence": -2.96, "conduction": 3.54}}, "TASK": {"monolayer WSe₂": {"valence": 0.0, "conduction": 1.49}, "amorphous Al₂O₃": {"valence": -1.85, "conduction": 4.27}}, "r²SCAN": {"monolayer WSe₂": {"valence": 0.0, "conduction": 1.41}, "amorphous Al₂O₃": {"valence": -1.71, "conduction": 2.59}}}, "lowest held charges as the Fermi level rises through the gap of monolayer WSe₂": {"HSE06": ["−2"], "HISS": ["−2"], "TASK": ["−2"], "r²SCAN": ["−2"]}, "charge_transition_levels": [{"charges": "0/−1", "eV": {"HSE06": 0.19, "HISS": 0.3, "TASK": -0.27, "r²SCAN": -0.26}, "against monolayer WSe₂": {"in the gap": ["HSE06", "HISS"], "under the valence edge": ["TASK", "r²SCAN"]}, "in_HSE06": {"both_charges_can_be_the_lowest": false, "mass_weighted_distortion_angstrom_root_u": 4.0, "note": "The two charges differ in their bonds, so the distortion and any relaxation energy include that rebonding, which may have a barrier.", "from the edges of monolayer WSe₂, eV": {"over_valence": 0.19, "under_conduction": 1.56}, "from the edges of amorphous Al₂O₃, eV": {"over_valence": 2.56, "under_conduction": 2.88}, "eV in a cell of twice the area": 0.18}}, {"charges": "0/−2", "eV": {"HSE06": -0.19, "HISS": -0.14, "TASK": -0.52, "r²SCAN": -0.47}, "against monolayer WSe₂": {"under the valence edge": ["HSE06", "HISS", "TASK", "r²SCAN"]}, "in_HSE06": {"both_charges_can_be_the_lowest": true, "note": "The two charges differ in their bonds, so the distortion and any relaxation energy include that rebonding, which may have a barrier.", "from the edges of monolayer WSe₂, eV": {"over_valence": -0.19, "under_conduction": 1.94}, "from the edges of amorphous Al₂O₃, eV": {"over_valence": 2.18, "under_conduction": 3.26}, "eV in a cell of twice the area": -0.25}}, {"charges": "−1/−2", "eV": {"HSE06": -0.57, "HISS": -0.57, "TASK": -0.76, "r²SCAN": -0.68}, "against monolayer WSe₂": {"under the valence edge": ["HSE06", "HISS", "TASK", "r²SCAN"]}, "in_HSE06": {"both_charges_can_be_the_lowest": false, "mass_weighted_distortion_angstrom_root_u": 11.6, "note": "The two charges differ in their bonds, so the distortion and any relaxation energy include that rebonding, which may have a barrier.", "from the edges of monolayer WSe₂, eV": {"over_valence": -0.57, "under_conduction": 2.32}, "from the edges of amorphous Al₂O₃, eV": {"over_valence": 1.8, "under_conduction": 3.64}, "at the fixed atoms of charge −1": {"vertical_level_eV": 2.13, "relaxation_energy_eV": 2.7}, "eV in a cell of twice the area": -0.67}}], "U = E(q+1) + E(q−1) − 2E(q), in eV, by q": {"−1": {"HSE06": -0.76, "HISS": -0.87, "TASK": -0.49, "r²SCAN": -0.42}}, "charge_states": [{"charge": "0", "formation_energy_eV": {"HSE06": 0.61, "HISS": 0.76, "r²SCAN": 0.56}, "in_HSE06": {"net_spin_moment_mu_B": 0, "atoms": [{"atom": "O221", "bonds_angstrom": {"O156": 1.467, "Al106": 1.89, "Al65": 1.987}, "bond_angles_degrees": [62.0, 92.9, 121.2], "iao_charge": -0.47}], "new_bonds_angstrom": {"Al65–O221": 1.99, "Al106–O221": 1.89, "O156–O221": 1.47}, "largest_move_of_a_host_atom_angstrom": {"within 5 Å": 0.22, "beyond": 0.28}, "included_correction_for_periodic_images_eV": 0.0, "near_atoms_angstrom": {"O221": [0.0, 0.0, 0.0], "O156": [0.57, 1.17, -0.69], "Al106": [-0.47, -1.56, -0.95], "Al65": [1.9, -0.09, -0.59], "O176": [-1.81, 1.71, 0.36], "O117": [2.21, -0.41, 1.16], "O184": [1.28, -1.59, -1.49], "Al110": [0.85, -1.34, 1.99], "O147": [-2.13, -0.97, -1.03], "O191": [0.28, -2.52, 0.55], "Al63": [-0.3, 2.79, -0.22], "Al98": [-2.81, 0.27, -0.07], "O174": [-0.87, -1.18, 2.54], "O197": [-0.69, 1.39, 3.01], "Al109": [1.9, -3.04, -0.59], "O193": [-3.33, -0.32, 1.48], "O148": [3.47, 0.17, -1.18]}}, "change of HSE06's formation energy in a cell of twice the area, eV": 0.02, "higher_forms_without_the_electronic_search": {"r²SCAN": [{"eV_higher": 0.51, "net_spin_moment_mu_B": 0, "new_bonds_angstrom": {"Al78–O221": 1.84, "Al98–O114": 2.03, "Al106–O156": 1.81, "Al109–O221": 1.9, "O191–O221": 1.45}, "broken_bonds_angstrom": {"Al49–O164": 2.54, "Al78–O191": 2.95, "Al106–O116": 3.33, "Al109–O191": 2.84}}, {"eV_higher": 0.8, "net_spin_moment_mu_B": 0, "new_bonds_angstrom": {"Se30–Al106": 2.79, "Al78–O221": 1.84, "Al106–O221": 1.92, "O191–O221": 1.43}, "broken_bonds_angstrom": {"Al78–O191": 2.64, "Al106–O191": 2.84}}, {"eV_higher": 1.06, "net_spin_moment_mu_B": 0, "new_bonds_angstrom": {"Se30–Al106": 2.75, "Al85–O114": 2.03, "Al106–O221": 1.85, "Al110–O221": 2.09, "O191–O221": 1.5}, "broken_bonds_angstrom": {"Al106–O191": 2.58}}, {"eV_higher": 1.2, "net_spin_moment_mu_B": 0, "new_bonds_angstrom": {"Al78–O221": 2.19, "Al92–O221": 1.85, "Al94–O221": 1.93, "O208–O221": 1.49}, "broken_bonds_angstrom": {"Al92–O208": 2.56, "Al100–O142": 2.75}}, {"eV_higher": 1.31, "net_spin_moment_mu_B": 0, "new_bonds_angstrom": {"Al78–O221": 2.28, "Al92–O221": 1.92, "Al94–O221": 1.85, "O208–O221": 1.5}, "broken_bonds_angstrom": {"Al94–O208": 2.57, "Al100–O142": 2.56}}]}}, {"charge": "−1", "formation_energy_eV": {"HSE06": 0.8, "HISS": 1.06, "r²SCAN": 0.3}, "in_HSE06": {"net_spin_moment_mu_B": 1, "atoms": [{"atom": "O221", "bonds_angstrom": {"Al106": 1.798, "Al110": 1.897, "Al65": 1.956}, "bond_angles_degrees": [94.1, 95.3, 105.9], "iao_charge": -0.8}, {"atom": "O156", "bonds_angstrom": {"Al65": 1.782, "Al63": 1.796}, "bond_angles_degrees": [153.9], "iao_charge": -0.6, "iao_charge_in_the_clean_stack": -0.95}], "new_bonds_angstrom": {"Al65–O221": 1.96, "Al106–O221": 1.8, "Al110–O221": 1.9}, "largest_move_of_a_host_atom_angstrom": {"within 5 Å": 0.32, "beyond": 0.73}, "hirshfeld_spins": {"O156": 0.62, "O221": 0.28}, "hyperfine_couplings_MHz": [{"atom": "O156", "isotope": "O-17", "isotropic": -55.4, "principal_values": [-273.4, 52.8, 54.5]}, {"atom": "O221", "isotope": "O-17", "isotropic": -98.4, "principal_values": [-198.6, -48.5, -48.2]}, {"atom": "Al63", "isotope": "Al-27", "isotropic": -24.8, "principal_values": [-26.3, -25.3, -22.9]}, {"atom": "O182", "isotope": "O-17", "isotropic": -14.5, "principal_values": [-25.6, -9.0, -8.8]}], "localised_orbitals": [{"eV": 1.54, "spin": "down", "filling": 0.0, "share_on_the_near_atoms": 0.93, "largest_shares": {"O156": 0.59, "O221": 0.26}}], "included_correction_for_periodic_images_eV": 0.11, "near_atoms_angstrom": {"O221": [0.11, -0.3, 0.35], "O156": [0.81, 1.39, -0.81], "Al106": [-0.42, -1.59, -0.78], "Al65": [1.83, -0.04, -0.54], "Al110": [0.83, -1.2, 1.86], "O176": [-1.71, 1.69, 0.33], "O147": [-2.06, -0.98, -1.03], "O184": [1.27, -1.59, -1.47], "O117": [2.4, -0.4, 1.17], "Al98": [-2.72, 0.27, -0.07], "O191": [0.37, -2.72, 0.56], "Al63": [-0.18, 2.79, -0.28], "O174": [-0.84, -1.24, 2.62], "O197": [-0.63, 1.39, 3.0], "O193": [-3.26, -0.32, 1.47], "Al109": [1.94, -3.01, -0.58], "O148": [3.45, 0.08, -1.21]}}, "change of HSE06's formation energy in a cell of twice the area, eV": 0.01}, {"charge": "−2", "formation_energy_eV": {"HSE06": 0.23, "HISS": 0.49, "r²SCAN": -0.37}, "in_HSE06": {"net_spin_moment_mu_B": 0, "atoms": [{"atom": "O221", "bonds_angstrom": {"Al106": 1.75, "Al110": 1.767, "Al98": 1.853}, "bond_angles_degrees": [97.5, 114.6, 142.3], "iao_charge": -0.92}, {"atom": "Al51", "bonds_angstrom": {"O141": 1.776, "O132": 1.785, "O194": 1.789, "O175": 1.858}, "bond_angles_degrees": [95.9, 97.0, 102.5, 111.2, 112.6, 135.5], "iao_charge": 1.36, "iao_charge_in_the_clean_stack": 1.37}, {"atom": "O172", "bonds_angstrom": {"Al90": 1.706, "Al86": 1.757}, "bond_angles_degrees": [113.8], "iao_charge": -0.93, "iao_charge_in_the_clean_stack": -0.89}, {"atom": "Al87", "bonds_angstrom": {"O130": 1.741, "O196": 1.827, "O190": 1.853, "O140": 1.878, "O205": 1.975}, "iao_charge": 1.29, "iao_charge_in_the_clean_stack": 1.31}, {"atom": "O166", "bonds_angstrom": {"Al82": 1.785, "Al64": 1.847, "Al68": 1.911}, "bond_angles_degrees": [103.4, 120.2, 132.9], "iao_charge": -0.9, "iao_charge_in_the_clean_stack": -0.88}, {"atom": "Al105", "bonds_angstrom": {"O151": 1.736, "O192": 1.753, "O164": 1.777, "O194": 1.817}, "bond_angles_degrees": [85.4, 101.7, 103.4, 108.1, 116.3, 134.6], "iao_charge": 1.34, "iao_charge_in_the_clean_stack": 1.31}, {"atom": "O198", "bonds_angstrom": {"Al83": 1.766, "Al97": 1.773}, "bond_angles_degrees": [118.2], "iao_charge": -0.91, "iao_charge_in_the_clean_stack": -0.89}, {"atom": "Al106", "bonds_angstrom": {"O221": 1.75, "O116": 1.801, "O147": 1.845, "O184": 1.847}, "bond_angles_degrees": [83.5, 83.8, 92.9, 110.1, 122.4, 165.4], "iao_charge": 1.25, "iao_charge_in_the_clean_stack": 1.32}], "new_bonds_angstrom": {"Al51–O175": 1.86, "Al69–O163": 2.23, "Al85–O114": 1.92, "Al87–O205": 1.97, "Al98–O221": 1.85, "Al106–O221": 1.75, "Al110–O221": 1.77}, "broken_bonds_angstrom": {"Al51–O172": 2.56, "Al87–O166": 2.38, "Al105–O198": 2.54, "Al106–O191": 2.66, "Al110–O164": 2.7, "Al110–O205": 2.99, "Al111–O183": 2.43}, "largest_move_of_a_host_atom_angstrom": {"within 5 Å": 1.12, "beyond": 0.95}, "included_correction_for_periodic_images_eV": 0.36, "near_atoms_angstrom": {"O221": [-0.76, -0.63, 0.14], "Al110": [0.36, -1.15, 1.4], "O156": [0.85, 1.38, -0.96], "Al65": [1.86, 0.05, -0.73], "Al106": [-0.71, -1.6, -1.32], "O117": [1.94, -0.32, 1.09], "O184": [1.13, -1.54, -1.4], "O176": [-1.65, 1.69, 0.33], "Al98": [-2.45, 0.1, -0.12], "Al63": [-0.07, 2.75, -0.42], "O191": [0.49, -2.8, 0.72], "O174": [-0.84, -1.19, 2.68], "O147": [-2.51, -1.21, -1.4], "O197": [-0.57, 1.37, 2.98], "Al109": [1.92, -2.94, -0.46], "O193": [-3.26, -0.45, 1.35], "O148": [3.52, -0.12, -1.23], "O116": [-1.28, -3.3, -1.38], "O205": [1.78, 0.06, 3.73], "O164": [1.56, -2.6, 3.34], "O151": [2.91, -3.44, 0.98], "Al105": [2.09, -4.01, 2.4], "Al83": [3.14, 3.82, 1.81], "O130": [1.15, 2.31, 4.72], "O192": [0.48, -4.64, 2.72], "Al97": [1.86, 5.32, -0.5], "O198": [2.13, 5.15, 1.25], "O140": [4.08, 1.41, 3.8], "Al87": [2.6, 1.37, 4.96], "Al86": [5.74, -1.51, 2.55], "Al64": [0.24, 2.07, 6.23], "O196": [3.27, -0.12, 5.76], "O194": [3.43, -4.66, 3.43], "O175": [4.27, 4.21, 3.15], "O132": [4.94, -5.07, 1.13], "O190": [3.52, 2.8, 5.7], "O172": [5.81, -3.13, 3.23], "O166": [1.76, 1.6, 7.17], "Al51": [4.91, -5.5, 2.86], "Al68": [2.6, -0.07, 7.52], "Al90": [6.15, -3.16, 4.9], "Al82": [3.07, 2.79, 7.39], "O141": [6.54, 5.67, 3.49]}}, "change of HSE06's formation energy in a cell of twice the area, eV": -0.09, "higher_forms_without_the_electronic_search": {"HSE06": [{"eV_higher": 0.11, "net_spin_moment_mu_B": 0, "new_bonds_angstrom": {"Al51–O175": 1.88, "Al85–O114": 1.94, "Al98–O221": 1.87, "Al106–O221": 1.76, "Al110–O197": 1.87, "Al110–O221": 1.79}, "broken_bonds_angstrom": {"Al51–O172": 2.51, "Al93–O205": 2.62, "Al95–O150": 2.54, "Al100–O169": 2.62, "Al103–O197": 2.51, "Al105–O198": 2.35, "Al110–O164": 3.29, "Al110–O191": 3.05}}], "r²SCAN": [{"eV_higher": 0.19, "net_spin_moment_mu_B": 0, "new_bonds_angstrom": {"Al51–O175": 1.9, "Al85–O114": 1.94, "Al87–O205": 2.11, "Al98–O221": 1.86, "Al106–O221": 1.76, "Al110–O197": 1.83, "Al110–O221": 1.74}, "broken_bonds_angstrom": {"Al51–O172": 2.42, "Al93–O205": 2.51, "Al103–O197": 2.48, "Al105–O198": 2.54, "Al110–O164": 3.33, "Al110–O191": 3.04, "Al110–O205": 2.46}}, {"eV_higher": 0.71, "net_spin_moment_mu_B": 0, "new_bonds_angstrom": {"Al85–O114": 1.94, "Al94–O221": 1.97, "Al98–O221": 1.86, "Al106–O221": 1.74}, "broken_bonds_angstrom": {"Al94–O142": 2.75, "Al100–O169": 2.61, "Al106–O191": 2.51}}]}}], "to_add_to_HSE06's_formation_energies_eV": {"with O from amorphous Al₂O₃ that is in equilibrium with the element Al": 5.04}, "agreement_of_the_functionals": {"formation_energies_of_one_sign": "2 of 3"}, "run_times": ["r²SCAN relaxation in our DFT code (220 atoms): 133 s on 16 vCPUs (AMD EPYC).", "search of the defect's forms with the learned potential PET-MAD, 2 runs (221 atoms): 347 to 357 s each on 16 vCPUs (AMD EPYC).", "r²SCAN single point with a search for lower states in our DFT code (220 atoms): 331 s on 16 vCPUs (AMD EPYC).", "r²SCAN rough single points on the proposed forms in our DFT code, 6 runs (221 atoms): 90 to 294 s each on 16 vCPUs (AMD EPYC 9755, Intel Xeon 6975P-C).", "r²SCAN relaxation in our DFT code, 19 runs (220 to 221 atoms): 15 to 25 s each on one H100.", "relaxations with a learned potential, and not DFT, 6 runs (221 atoms): 8 to 21 s each on one shared H100.", "r²SCAN single point with a search for lower states in our DFT code, 3 runs (221 atoms): 14 to 20 s each on one H100.", "HSE06 relaxation in our DFT code, 2 runs (220 to 440 atoms): 34 to 50 s each on one H200.", "HSE06 single point with a search for lower states in our DFT code (220 atoms): 45 s on one H200.", "HSE06 relaxation in our DFT code, 7 runs (221 to 441 atoms): 20 to 112 s each on one H100.", "HSE06 single point with a search for lower states in our DFT code, 4 runs (221 atoms): 40 to 90 s each on one H100.", "HISS single point with a search for lower states in our DFT code, 4 runs (220 to 221 atoms): 58 to 72 s each on one H100.", "TASK single point with a search for lower states in our DFT code, 3 runs (221 atoms): 14 to 20 s each on one H100.", "TASK single point with a search for lower states in our DFT code (220 atoms): 304 s on 16 vCPUs (AMD EPYC)."]}